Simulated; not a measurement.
{"formula": "NbRh3", "space_group": "Pm-3m", "property": "relaxed structure and ground state", "method": {"name": "r²SCAN0", "program": "dft", "in_general": "The crystal is relaxed with density functional theory in a plane-wave PAW code, using r²SCAN0, a hybrid of r²SCAN with a quarter of exact exchange, with spin. DFT starts from a learned potential's guess (PET-MAD or PET-OMat) where that lies near the starting structure, and from the starting structure too where the guess goes far. A few collinear magnetic orders are tried wherever a moment survives, and the relaxation keeps the starting symmetry unless such an order lowers it. All this is at 0 K, for perfectly ordered crystals, without zero-point energy, spin–orbit coupling, a Hubbard U or long-range dispersion forces. Here r²SCAN relaxes each crystal first and searches its magnetic orders. r²SCAN0 then relaxes it again on a coarser k-mesh, and its energy is corrected to the usual mesh by the change that r²SCAN shows between the two. In HSE06, where we tested it, that leaves an error of about 2 meV per atom in an insulator, and up to 20 in a metal. Where both functionals give a crystal no moments and a gap of over 0.15 eV, and r²SCAN shows that the coarser mesh displaces its structure, that is corrected in the same way."}, "notes": ["r²SCAN0 began from r²SCAN's result, and ran on a coarser k-mesh. Its energy is corrected to the usual mesh by the change that r²SCAN shows between the two, which in a metal leaves it uncertain by 5 to 20 meV per atom."], "structure": {"cell": {"a": 3.834}, "sites": [["Nb", "1a", 0, 0, 0], ["Rh", "3c", 0, 0.5, 0.5]], "relaxed_in": "r²SCAN0", "starting_structure": "a measured one from the Crystallography Open Database", "before_relaxation": {"space_group": "Pm-3m", "cell": {"a": 3.857}, "sites": [["Nb", "1a", 0, 0, 0], ["Rh", "3c", 0, 0.5, 0.5]]}}, "values": {"volume_Å3_per_atom": 14.09, "density_g_per_cm3": 11.84, "formation_energy_eV_per_atom": -0.782, "band_gap_eV": 0.0, "magnetic_order": "none"}, "measured": ["Measured at an unlisted temperature: a = 3.857 Å (Transactions of the Metallurgical Society of AIME 230, 1250, 1964; COD 1539040). The relaxed volume is 1.8% smaller."], "notes_on_the_results": {"notes": ["Relaxed NbRh₃: space group Pm-3m, 4 atoms in the primitive cell, 14.09 Å³ per atom, 11.84 g/cm³", "Neighbours: Nb has 12 Rh at 2.71 Å [cuboctahedron]. Rh has 4 Nb at 2.71 Å and 8 Rh at 2.71 Å [cuboctahedron]. The shortest Nb–Nb distance is 3.83 Å.", "Formation energy: −0.782 eV per atom, from bcc Nb (space group Im-3m) and fcc Rh (space group Fm-3m).", "Magnetism: no moments. No lower state with moments came from a search in r²SCAN, or from a start with high spins in r²SCAN0.", "r²SCAN had relaxed the crystal to 14.45 Å³ per atom.", "Band gap (r²SCAN0): none, so it is a metal."]}, "run_times": {"this_calculation": ["r²SCAN single point, 8 runs (4 atoms): from 2 s (9×9×9 k-mesh, light settings) to 11 s (9×9×9 k-mesh, spin-polarised, light settings) on 4 vCPUs, summing to 40 s.", "r²SCAN relaxation, 2 runs (4 atoms, 4 steps): 12 s (686 k-points) and 45 s (3,456 k-points) on 4 vCPUs (Intel Xeon).", "r²SCAN0 single point, 3 runs (4 atoms, 500 k-points): from 24 s to 2.1 min (spin-polarised) on 16 vCPUs (AMD EPYC), summing to 4.4 min.", "r²SCAN0 relaxation, 3 runs (4 atoms, 500 k-points, 5 steps): from 66 s to 8.9 min (spin-polarised) on 16 vCPUs, summing to 12 min.", "Together these used 4.6 vCPU-hours."]}}